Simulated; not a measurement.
{"formula": "CsRb3Na2I6", "space_group": "C2/m", "property": "relaxed structure and formation energy", "method": {"name": "r²SCAN+rVV10", "program": "our DFT code"}, "notes": ["A learned potential took the relaxation's first steps, and DFT finished it. No distortion of lower symmetry was looked for, except any that an order of spins or orbitals brings, so the crystal may be unstable against one.", "The values with spin–orbit coupling rest on a further run, with no atom moved. All the others leave it out. In our tests on six compounds, our DFT code and VASP differed by 0.01 eV per atom on average in the coupling's effect on the formation energy.", "The hull is built from a list of measured and predicted phases of these elements, in the same method. Most of those were relaxed by a learned potential and then loosely by DFT, which in a few left the potential's cell as it was.", "A label such as Rb1 counts that element's sites, in the structure's order.", "The formation energy is relative to bcc Cs, bcc Rb, bcc Na and solid I₂.", "Our list of phases has no other structure of this formula, so none was compared.", "The gap of a halide in r²SCAN+rVV10 is typically 25 to 35% too narrow, by our tests.", "With spin–orbit coupling a gap in r²SCAN+rVV10 is usually too narrow, so it needn't be nearer the real one than the gap without."], "values": {"formation_energy_eV_per_atom": -1.601, "energy_above_hull_meV_per_atom": 46, "cohesive_energy_eV_per_atom": 2.79, "band_gap_eV": 4.18, "gap_is_direct": true, "least_direct_gap_eV": 4.18, "density_g_per_cm3": 3.71, "volume_Å3_per_atom": 44.6, "magnetic_order": "none", "formation_energy_with_spin_orbit_eV_per_atom": -1.587, "band_gap_with_spin_orbit_eV": 3.87, "least_direct_gap_with_spin_orbit_eV": 3.87, "dimensions_of_bonding": 3, "is_polar": false, "nearest_neighbours_Å": {"Na–I": 3.24, "Rb–I": 3.49, "Cs–I": 3.66}, "neighbours": {"Cs": "6 I (4 at 3.66 and 2 at 3.68 Å) [CsI₆ octahedron, angles 81 to 99°]", "Rb1": "6 I (4 at 3.49 and 2 at 3.68 Å) [RbI₆ octahedron, angles 82 to 98°]", "Rb2": "6 I (1 at 3.53, 2 at 3.71 and 3 at 3.75 Å) [RbI₆ octahedron, angles 82 to 96°]", "Na": "6 I at 3.24 to 3.42 Å [NaI₆ octahedron, angles 85 to 96°]", "I1": "2 Na at 3.42 Å, 3 Rb (1 at 3.53 and 2 at 3.75 Å) and 1 Cs at 3.68 Å", "I2": "3 Na (1 at 3.24 and 2 at 3.37 Å) and 3 Rb (1 at 3.68 and 2 at 3.71 Å)", "I3": "1 Na at 3.33 Å, 3 Rb (2 at 3.49 and 1 at 3.75 Å) and 2 Cs at 3.66 Å"}, "lowest_mixture_of_other_formulas": [{"formula": "RbI", "space_group": "Fm-3m", "share_of_atoms": 0.5, "formation_energy_eV_per_atom": -1.71, "structure_is_from": "the Materials Project"}, {"formula": "NaI", "space_group": "Fm-3m", "share_of_atoms": 0.333, "formation_energy_eV_per_atom": -1.472, "structure_is_from": "the Materials Project"}, {"formula": "CsI", "space_group": "Pm-3m", "share_of_atoms": 0.167, "formation_energy_eV_per_atom": -1.802, "structure_is_from": "the Materials Project"}], "energy_above_that_mixture_meV_per_atom": 46}, "structure": {"cell": {"a": 21.741, "b": 5, "c": 10.114, "beta": 103.21}, "sites": [["Cs", "2a", 0, 0, 0], ["Rb", "2c", 0, 0, 0.5], ["Rb", "4i", 0.3396, 0, 0.1682], ["Na", "4i", 0.3263, 0, 0.6555], ["I", "4i", 0.1734, 0, 0.1133], ["I", "4i", 0.1736, 0, 0.5684], ["I", "4i", 0.4834, 0, 0.7302]], "relaxed_in": "r²SCAN+rVV10", "before_relaxation": {"source": "a calculated one from the Alexandria database", "space_group": "C2/m", "cell": {"a": 22.288, "b": 5.134, "c": 10.32, "beta": 103.92}, "sites": [["Cs", "2a", 0, 0, 0], ["Rb", "2c", 0, 0, 0.5], ["Rb", "4i", 0.3375, 0, 0.1687], ["Na", "4i", 0.3267, 0, 0.6527], ["I", "4i", 0.1726, 0, 0.1118], ["I", "4i", 0.1748, 0, 0.5683], ["I", "4i", 0.4857, 0, 0.7311]]}}, "notes_on_the_results": {"notes": ["Through its 6 I, Na shares edges with 4 Na. That count leaves out Cs and Rb.", "No moments survive from a start with parallel spins.", "The band gap is direct, at Γ."], "on_the_method": {"known_error": "On compounds with a large volume per atom in our tests, it missed measured formation enthalpies by 0.06 eV per atom and volumes by 1.7% on average. Its competing phases and elements may have used any of our builds. Put on one zero, their energies agreed within 0.13 meV per atom in nine of ten, but about one magnetic run in fifty ended in another state."}}, "run_times": {"relaxation_and_ground_state": ["The learned potential PET-MAD, first guess at the structure, which DFT may not use (12 atoms): 10 s on 4 vCPUs (AMD EPYC).", "Our DFT code, r²SCAN+rVV10 single point, 2 runs (12 atoms): 13 s (15 k-points) and 34 s (24 k-points, spin-polarised) on 4 vCPUs (Intel Xeon).", "Our DFT code, r²SCAN+rVV10 relaxation, 2 runs (12 atoms): 28 s (24 k-points, 6 steps) and 31 s (80 k-points, 2 steps) on 16 vCPUs (Intel Xeon).", "Our DFT code, r²SCAN+rVV10 single point with band energies (12 atoms, 25 k-points, bands at 56 k-points): 15 s on 16 vCPUs (Intel Xeon).", "Our DFT code, r²SCAN+rVV10 single point with band energies (12 atoms, 25 k-points, bands at 5 k-points): 18 s on 4 vCPUs (Intel Xeon).", "Our DFT code, r²SCAN+rVV10+SOC single point with band energies, 2 runs (12 atoms, 15 k-points): 22 s (with a search for the band edges over many further k-points) and 54 s (bands at 10 k-points) on 16 vCPUs (Intel Xeon).", "Together these used 45 vCPU-minutes."]}}